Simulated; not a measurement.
{"formula": "LiCuMnCl4", "space_group": "Imma", "property": "band gap", "method": {"name": "HSE06, without phonons or spin–orbit coupling", "program": "dft", "known_error": "In our tests on 44 magnetic insulators of 3d metals, HSE06 missed the measured gap, mostly an edge of absorption, by 0.7 eV on average, and was usually too wide."}, "notes": ["Whether the gap is direct is judged in the zone of the magnetic cell, which is twice as large as the crystal's primitive cell and folds its bands.", "Excitations within a partly filled d shell can absorb light far below this gap.", "The remaining notes are on the crystal's structure and ground state.", "r²SCAN binds monovalent Cu in halides too weakly against divalent Cu and the metal, by 0.3 to 0.5 eV for each Cu atom in our tests against measurement. So it makes the real CuCl, CuBr and CuI unstable, and halides with less Cu too stable.", "r²SCAN+U can choose the wrong magnetic order, or give one to a crystal that really has none."], "structure": {"cell": {"a": 7.256, "b": 7.433, "c": 10.344}, "sites": [["Li", "4c", 0.25, 0.25, 0.25], ["Cu", "4e", 0, 0.25, 0.6423], ["Mn", "4a", 0, 0, 0], ["Cl", "8h", 0, 0.0133, 0.2423], ["Cl", "8i", 0.2439, 0.25, 1.0004]], "relaxed_in": "r²SCAN+U (U = 1.7 eV on Mn)", "starting_structure": "a calculated one, made by putting other elements into a structure from the Materials Project or the Crystallography Open Database and relaxing it with the learned potential PET-OMat"}, "values": {"band_gap_eV": 3.8, "gap_type": "indirect", "least_direct_gap_eV": 3.94, "sizes_of_the_largest_moments_within_atomic_spheres_μB": {"Mn": 4.48}}, "ground_state": {"method": "r²SCAN+U", "program": "dft", "energy_above_hull_meV_per_atom": 14, "band_gap_eV": 2.43, "magnetic_order": "antiferromagnetic"}, "run_times": {"this_property": ["HSE06 single point with band energies (28 atoms, 18 k-points, bands at 6 k-points, spin-polarised): 2.2 min on 16 vCPUs (Intel Xeon)."]}}